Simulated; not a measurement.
{"formula": "Tl3Y2ScS6", "space_group": "C2/m", "property": "band gap", "method": {"name": "HSE06, without phonons or spin–orbit coupling, but for the values that name the coupling", "program": "dft", "known_error": "In our tests on 150 semiconductors to which it gave 1 to 4 eV, HSE06 missed the measured gap by 0.3 eV on average, and was up to about 1 eV too narrow in ionic ones."}, "notes": ["The change that spin–orbit coupling makes to the gap is from HSE06 made self-consistent with it.", "In our tests on 16 gaps under 4 eV, HSE06 with the coupling was 0.2 eV narrower than measured on average, and it can be 1 eV narrower in an ionic crystal.", "Coordinates of k are in the reciprocal axes of the conventional cell."], "structure": {"cell": {"a": 6.795, "b": 11.76, "c": 7.781, "beta": 106.9}, "sites": [["Tl", "2a", 0, 0, 0], ["Tl", "4g", 0, 0.3309, 0], ["Y", "4h", 0, 0.1666, 0.5], ["Sc", "2d", 0, 0.5, 0.5], ["S", "4i", 0.246, 0, 0.6991], ["S", "8j", 0.2253, 0.3401, 0.6956]], "relaxed_in": "r²SCAN+rVV10", "starting_structure": "a calculated one from the Alexandria database"}, "values": {"band_gap_eV": 1.79, "gap_type": "indirect", "valence_top_at": "zone-boundary point k = (0, 0, 0.5)", "conduction_bottom_at": "zone-boundary point k = (0, 1, 0)", "least_direct_gap_eV": 2.41, "least_direct_gap_at": "zone-boundary point k = (0, 0, 0.5)", "band_gap_with_spin_orbit_eV": 1.66, "least_direct_gap_with_spin_orbit_eV": 2.17}, "ground_state": {"method": "r²SCAN+rVV10", "program": "dft", "energy_above_hull_meV_per_atom": 8, "band_gap_eV": 1.48, "band_gap_with_spin_orbit_eV": 1.35, "magnetic_order": "none"}, "run_times": {"this_property": ["HSE06 single point with band energies, 2 runs (12 atoms): 6 s (18 k-points, bands at 1 k-point) and 23 s (48 k-points, bands at 3 k-points) on 16 vCPUs.", "HSE06+SOC single point with band energies (12 atoms, 18 k-points, bands at 1 k-point): 72 s on 16 vCPUs (Intel Xeon).", "Together these used 27 vCPU-minutes."]}}